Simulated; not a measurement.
{"formula": "Ca4PdAg3", "space_group": "P4/mmm", "property": "electric field gradients and quadrupole couplings", "method": {"name": "r²SCAN", "program": "our DFT code", "known_error": "In our tests on 74 crystals, 83 quadrupole couplings of various elements lay typically 10% from the measured ones, and within 25% four times in five, though small ones can be far off."}, "notes": ["The gradients are for atoms at rest. Vzz is the tensor's principal value of largest size. A coupling is the size of eQVzz/h, for the isotope's tabulated quadrupole moment Q (Stone, IAEA, INDC(NDS)-0833, 2021). A site's number counts its element's sites in the structure's order.", "The gradient at Pd is what is left of large parts that cancel. In our repeats of gradients over 0.3 × 10²¹ V/m² that passed our other checks, our DFT code's and VASP's sizes differed by over a quarter at 3 of 36 sites of Pd and 12 of 55 of Pt."], "caution": "Some of these results are doubtful; see the notes after them.", "structure": {"cell": {"a": 3.639, "c": 14.572}, "sites": [["Ca", "2g", 0, 0, 0.1151], ["Ca", "2g", 0, 0, 0.3718], ["Pd", "1c", 0.5, 0.5, 0], ["Ag", "1d", 0.5, 0.5, 0.5], ["Ag", "2h", 0.5, 0.5, 0.243]], "relaxed_in": "r²SCAN", "starting_structure": "a calculated one from the Alexandria database"}, "values": {"sites": {"Ca1": {"Vzz_1e21_V_per_m2": 0.72, "asymmetry": 0.0, "Vzz_axis": "along c (towards a neighbouring Ca)", "isotope": "43Ca", "quadrupole_coupling_size_MHz": 0.706, "highest_NQR_line_MHz": 0.151}, "Ca2": {"Vzz_1e21_V_per_m2": -0.54, "asymmetry": 0.0, "Vzz_axis": "along c", "isotope": "43Ca", "quadrupole_coupling_size_MHz": 0.537, "highest_NQR_line_MHz": 0.115}, "Pd": {"Vzz_1e21_V_per_m2": -1.56, "asymmetry": 0.0, "isotope": "105Pd", "quadrupole_coupling_size_MHz": 25.0, "highest_NQR_line_MHz": 7.49}, "Ag1": {"Vzz_1e21_V_per_m2": 2.03, "asymmetry": 0.0}, "Ag2": {"Vzz_1e21_V_per_m2": null}}}, "ground_state": {"method": "r²SCAN", "program": "our DFT code", "energy_above_hull_meV_per_atom": 28, "magnetic_order": "none"}, "notes_on_the_results": {"notes": ["In 10²¹ V/m², Vzz comes out as +0.13 (asymmetry 0.00) at Ag2. That isn't given as a value, since it changes much with the k-points.", "At Ca2, a coarser mesh of k-points changes the gradient by 7%.", "At Pd and Ag1, a coarser mesh of k-points may change the gradient by up to a quarter, or by 0.04 × 10²¹ V/m² where it is small.", "The remaining notes are on the crystal's structure and ground state.", "Another structure of this formula, one from Alexandria in space group Pmm2, lies 24 meV per atom below the crystal."]}, "run_times": {"this_property": ["Our DFT code, r²SCAN single point with electric field gradients (8 atoms, 1,936 k-points): 11 s on 16 vCPUs (AMD EPYC).", "Our DFT code, r²SCAN single point with electric field gradients (8 atoms, 972 k-points): 60 s on 4 vCPUs (Intel Xeon).", "Together these used 6.9 vCPU-minutes."]}}